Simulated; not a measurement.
{"formula": "CuNiIrS4", "space_group": "Imma", "property": "band gap", "method": {"name": "HSE06, without phonons or spin–orbit coupling, but for the values that name the coupling", "program": "dft", "known_error": "In our tests HSE06 closed several narrow gaps, of up to 0.3 eV, and an optical one of 0.75 eV. A zero can also be false where the real crystal has a lower symmetry."}, "notes": ["The calculation keeps the crystal's symmetry, so it could miss a gap that needs orbitals or charges to order, or atoms to pair.", "The remaining notes are on the crystal's structure and ground state.", "r²SCAN puts Cu's and Ag's filled d levels too high, so such a compound's gap is typically 0.6 to 1.1 eV too narrow, and can close."], "structure": {"cell": {"a": 6.814, "b": 6.947, "c": 9.657}, "sites": [["Cu", "4e", 0, 0.25, 0.6273], ["Ni", "4c", 0.25, 0.25, 0.25], ["Ir", "4a", 0, 0, 0], ["S", "8h", 0, 0.027, 0.2433], ["S", "8i", 0.2315, 0.25, 0.0126]], "relaxed_in": "r²SCAN", "starting_structure": "a calculated one from the Alexandria database"}, "values": {"band_gap_eV": 0.0, "band_gap_with_spin_orbit_eV": 0.0}, "ground_state": {"method": "r²SCAN", "program": "dft", "energy_above_hull_meV_per_atom": 0, "band_gap_eV": 0.0, "band_gap_with_spin_orbit_eV": 0.0, "magnetic_order": "none"}, "notes_on_the_results": {"notes": ["The bands touch, cross or nearly do, so any gap is under 0.05 eV.", "The band edges aren't followed once the gap has closed, so how far the bands overlap or have crossed is unknown.", "When HSE06 is made self-consistent with spin–orbit coupling, any gap is still under 0.05 eV."]}, "run_times": {"this_property": ["HSE06 single point with band energies, 2 runs (14 atoms, 4×4×4 k-mesh): 20 s (bands at 6 k-points) and 24 s (bands at 8 k-points) on 16 vCPUs (AMD EPYC).", "HSE06 single point (14 atoms, 4×4×4 k-mesh): 19 s on 16 vCPUs (AMD EPYC).", "HSE06+SOC single point with band energies, 3 runs (14 atoms, 4×4×4 k-mesh): from 5.0 min (bands at 11 k-points) to 5.9 min (bands at 4 k-points) on 32 vCPUs (Intel Xeon), summing to 16 min.", "Together these used 8.8 vCPU-hours."]}}